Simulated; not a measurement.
{"formula": "MgFe2PdO6", "space_group": "R3", "property": "a calculation that gave no result", "of": {"calculation": "a search for hops corrected by DFT", "settings": {"ion": "Mg", "by": "interstitial", "directions": 3}}, "method": {"name": "a search for hops corrected by DFT, for the crystal as relaxed in r²SCAN+U (U = 2.5 eV on Fe)", "program": "UPET 0.3.1, and the DFT code"}, "notes": ["The remaining notes are on the crystal's structure and ground state.", "In our tests on oxides, the gap in r²SCAN with a U missed measured ones by 0.5 eV on average, and was about as often too wide as too narrow.", "r²SCAN+U can choose the wrong magnetic order, or give one to a crystal that really has none."], "structure": {"cell": {"a": 5.089, "c": 13.796}, "sites": [["Mg", "3a", 0, 0, 0], ["Fe", "3a", 0, 0, 0.2067], ["Fe", "3a", 0, 0, 0.493], ["Pd", "3a", 0, 0, 0.6968], ["O", "9b", 0.03, 0.3561, 0.7712], ["O", "9b", 0.0375, 0.6759, 0.2694]], "relaxed_in": "r²SCAN+U (U = 2.5 eV on Fe)", "starting_structure": "a calculated one, made by putting other elements into a structure from the Materials Project or the Crystallography Open Database and relaxing it with the learned potential PET-OMat"}, "ground_state": {"method": "r²SCAN+U", "program": "dft", "energy_above_hull_meV_per_atom": 34, "magnetic_order": "antiferromagnetic"}, "notes_on_the_results": {"notes": ["No barrier is given for interstitial Mg in all three directions, since DFT didn't settle the saddle in 10 steps from the learned potential's structure. The search ran in the learned potential PET-OMat, in a supercell of 80 atoms that repeats every 10.2 Å, with the crystal's lattice held. The interstitial is made by adding Mg²⁺, against a uniform background charge. As the potential relaxes it, without DFT, the interstitial can rest in several forms. Form A is at (0.67, 0.33, 0.19), with 6 O at 2.04 Å, 1 Pd at 2.41 Å and 1 Mg at 2.39 Å. Form B, which is 0.29 eV higher, is at (0.33, 0.67, 0.02), with 6 O at 2.02 to 2.05 Å and 2 Fe at 2.38 to 2.42 Å. Energies are counted from the interstitial's lowest form, and the potential's values, with the same correction for the cell's size, are in brackets. Those values, all of the potential's other figures below and the lengths of the hops come from structures that the potential relaxed and DFT didn't. The interstitial's hop calculated in r²SCAN+U is one from form A to form B, of 3.75 Å along ⟨2 −2 1⟩, with its saddle at 4.28 eV (3.60). DFT's steps broke off before they had settled the saddle at 4.28 eV, so that energy is only the last step's, and is no result. The potential's own energies, on structures that it relaxed and DFT didn't, give 3.60 eV. Taken as they stand, DFT's give a path in all three directions at 4.28 eV, which includes +0.02 eV for the cell's size, from structures that the potential relaxed and DFT didn't. That figure comes from a run that broke down, so it is no result. The path also needs 1 other kind of hop, with a lower saddle, which only the potential calculated. In the supercell the potential has 2.10 eV for the saddle that limits its own easiest path, and on the same structures, with no atom moved, a second potential, MACE-MPA-0, has 1.96 eV."]}, "run_times": {"this_calculation": ["The learned potential PET-OMat, relaxations and nudged elastic bands for an interstitial's hops, then single points of the smaller cell in MACE-MPA-0 (81 atoms, at least 9 paths, minima and saddles relaxed again with 321 atoms): 39 min on 16 vCPUs (Intel Xeon).", "The learned potential PET-OMat, finite-difference Hessian to precondition DFT's steps, 2 runs (81 atoms): 37 to 82 s each on 4 vCPUs (AMD EPYC).", "r²SCAN+U single point, 13 runs (81 atoms, 1 k-point, spin-polarised, charged cell): 34 to 71 s each on 4 vCPUs, summing to 10 min.", "Together these used 11 vCPU-hours."]}}